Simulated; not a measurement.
{"formula": "Na3Pb2USe6", "space_group": "C2/m", "property": "effective masses", "method": {"name": "r²SCAN+rVV10 without spin–orbit coupling or phonons, as the bare bands' conductivity masses, averaged over each edge's carriers at 300 K", "program": "The DFT code and BoltzTraP2 26.3.1"}, "notes": ["A carrier's mass is the harmonic mean over directions.", "The distance to the next band is the least at one k-point, among the states within 0.1 eV of the edge.", "The moments are held in their order, which a real crystal may have lost at 300 K. Another order, even of nearly the same energy, can halve or double a heavy mass.", "In reality an actinide's 5f bands are much changed by spin–orbit coupling and by correlation, which are left out, so the figures for any edge that is made of them are only a rough guide.", "The remaining notes are on the crystal's structure and ground state.", "A partly filled 5f shell has several states in r²SCAN, and a calculation can end in one that is up to 0.1 eV per atom above the lowest, with another gap and another ranking of the magnetic orders.", "The ground state's moments on uranium are the spins alone, without the orbital moments that spin–orbit coupling brings. The real moments on uranium, and their order, may be quite different, or they may vanish.", "r²SCAN puts the filled 5f levels of uranium too high and the empty ones too low, so the real gap may be much wider than r²SCAN's.", "With spin–orbit coupling a gap in r²SCAN+rVV10 is usually too narrow, so it needn't be nearer the real one than the gap without.", "r²SCAN+rVV10 can choose the wrong magnetic order, or give one to a crystal that really has none."], "caution": "Some of these results are doubtful; see the notes after them.", "structure": {"cell": {"a": 7.407, "b": 12.827, "c": 7.199, "beta": 110.28}, "sites": [["Na", "2a", 0, 0, 0], ["Na", "4g", 0, 0.3258, 0], ["Pb", "4h", 0, 0.1654, 0.5], ["U", "2d", 0, 0.5, 0.5], ["Se", "4i", 0.2753, 0, 0.7365], ["Se", "8j", 0.233, 0.3469, 0.7397]], "relaxed_in": "r²SCAN+rVV10", "starting_structure": "a calculated one from the Alexandria database"}, "values": {"electron_mass_mₑ": 11, "electron_masses_by_direction_mₑ": {"at 11° from the normal to the bc plane": 8.3, "along b": 12, "at 11° from c": 12}, "electron_density_of_states_mass_mₑ": 7.9, "effective_density_of_conduction_states_at_300_K_per_cm3": 5.6e+20, "distance_to_the_next_conduction_band_of_its_spin_eV": 0.0, "hole_mass_mₑ": 0.85, "hole_masses_by_direction_mₑ": {"at 3° from a": 0.58, "along b": 0.62, "at 3° from the normal to the ab plane": 4.7}, "hole_density_of_states_mass_mₑ": 2.6, "effective_density_of_valence_states_at_300_K_per_cm3": 1.1e+20, "distance_to_the_next_valence_band_of_its_spin_eV": 0.0}, "ground_state": {"method": "r²SCAN+rVV10", "program": "dft", "energy_above_hull_meV_per_atom": 0, "magnetic_order": "antiferromagnetic"}, "notes_on_the_results": {"notes": ["The magnetic cell is twice as large as the crystal's primitive cell. That folds the bands, so the next band can be the same one, brought from another wavevector.", "The remaining notes are on the crystal's structure and ground state.", "The spins lie 7.2 Å or more apart and hardly couple, so they would be paramagnetic at all but the lowest temperatures.", "The ground state's band edges weren't searched for again with spin–orbit coupling, so its gap with that may be too wide."], "on_the_method": {"known_error": "We have no test on magnets or on bands as narrow as its electrons', whose masses depend strongly on the functional, and whose real carriers often hop as small polarons."}}, "run_times": {"this_property": ["r²SCAN+rVV10 single point with band energies, 6 runs (24 atoms, 75 k-points, spin-polarised): from 65 s (bands at 30 k-points) to 4.5 min (bands at 215 k-points) on 16 vCPUs, summing to 19 min.", "BoltzTraP2, band interpolation and Boltzmann transport (24 atoms, 24 bands, 746 irreducible k-points): 36 s on 4 vCPUs (AMD EPYC).", "Together these used 5.0 vCPU-hours."]}}